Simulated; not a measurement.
{"material": "amorphous Ge₁₀P₅Se₇₈Te₇", "nominal_atomic_percent": {"Ge": 10.0, "P": 5.0, "Se": 78.0, "Te": 7.0}, "how_its_cells_were_made": "A learned potential (a NEP) cooled 6 melts of about 100 atoms (starting temperature 1200 K) at 0.7 K/ps, under 0.3 GPa, and another, PET-MAD, annealed them. VASP, in r²SCAN+rVV10 without spin, then relaxed each glass's atoms and volume at 0 K. The melts were cooled under a load, which was chosen to bring six trial glasses near their measured densities. So fast a quench leaves more disorder than a real glass has, and the composition may really crystallise or unmix.", "cell": "Number 2 of 6. One cell's values scatter about the glass's.", "atoms_in_the_cell": {"Ge": 10, "P": 6, "Se": 79, "Te": 7}, "structure": {"method": "A learned potential's quench, last relaxed in r²SCAN+rVV10 by our DFT code.", "cubic_cell_side_angstrom": 14.555, "positions_angstrom": {"Ge": [[0.42, 1.14, 0.57], [2.7, 13.98, 8.43], [6.45, 4.28, 3.13], [3.35, 4.14, 4.99], [3.77, 13.37, 11.29], [11.3, 9.95, 3.81], [12.95, 7.43, 5.78], [0.27, 4.12, 14.38], [1.31, 1.47, 6.01], [8.1, 2.79, 10.16]], "P": [[14.22, 9.86, 2.04], [6.43, 8.75, 5.4], [3.85, 11.44, 14.2], [8.48, 14.37, 3.27], [1.3, 6.17, 7.08], [4.34, 11.06, 3.5]], "Se": [[0.2, 5.78, 9.03], [11.93, 8.4, 9.2], [9.44, 5.05, 12.44], [6.14, 7.85, 9.06], [9.01, 0.87, 6.29], [11.74, 7.59, 3.73], [12.32, 13.87, 12.47], [4.48, 9.03, 10.35], [10.38, 8.3, 12.38], [5.57, 3.29, 5.11], [11.54, 6.72, 7.63], [4.57, 12.69, 9.15], [2.04, 0.28, 10.58], [10.48, 12.11, 8.28], [7.17, 2.69, 1.49], [0.26, 10.45, 14.49], [0.75, 11.39, 3.35], [7.76, 7.26, 0.18], [12.28, 11.08, 1.97], [0.71, 12.92, 7.62], [5.29, 10.1, 6.83], [8.76, 2.81, 12.47], [11.84, 1.02, 2.59], [4.0, 9.48, 0.44], [13.13, 13.84, 10.21], [5.27, 11.97, 5.38], [7.66, 10.77, 10.67], [5.16, 14.32, 12.98], [0.63, 5.28, 12.4], [6.2, 14.33, 3.61], [9.83, 3.83, 8.84], [3.48, 0.97, 6.86], [9.23, 9.03, 14.33], [12.51, 9.17, 13.26], [8.68, 8.72, 5.62], [3.41, 6.24, 3.86], [8.04, 8.49, 10.37], [5.92, 12.18, 13.77], [1.76, 2.64, 4.0], [1.2, 13.82, 13.89], [5.96, 6.62, 5.94], [9.12, 13.31, 5.19], [5.74, 9.22, 3.29], [2.44, 10.04, 4.27], [8.2, 11.8, 8.6], [11.84, 3.34, 2.86], [8.01, 6.53, 7.14], [4.61, 5.35, 2.02], [8.39, 5.59, 3.61], [5.49, 4.45, 13.08], [12.06, 10.69, 5.93], [2.8, 4.48, 7.3], [7.74, 0.48, 9.74], [5.51, 1.05, 1.72], [2.26, 8.04, 6.93], [14.02, 5.62, 1.5], [9.0, 10.35, 3.64], [0.46, 13.86, 5.46], [2.74, 11.41, 12.23], [13.32, 2.32, 13.9], [7.02, 0.83, 7.52], [2.79, 13.04, 0.93], [4.28, 6.47, 13.38], [14.08, 0.34, 2.68], [6.23, 4.19, 9.57], [2.1, 2.85, 0.72], [13.18, 10.39, 11.41], [1.29, 7.04, 1.12], [4.52, 2.66, 9.78], [14.43, 2.57, 7.56], [12.39, 1.91, 6.57], [11.6, 3.13, 10.2], [11.26, 14.29, 8.91], [14.51, 5.67, 5.32], [14.08, 9.44, 6.22], [9.1, 12.83, 1.71], [11.75, 4.88, 11.77], [8.65, 13.67, 12.73], [9.56, 0.02, 0.12]], "Te": [[9.2, 5.4, 1.19], [3.22, 6.99, 11.13], [10.62, 12.01, 12.25], [11.15, 3.72, 5.33], [3.82, 2.72, 12.35], [0.72, 7.92, 13.3], [14.44, 8.18, 9.94]]}}, "density": {"method": "The volume that VASP's r²SCAN+rVV10 gave after the learned potential's quench.", "known_error": "It was about 4% under the measured density in 32 chalcogenide glasses and films.", "g_per_cm3": 4.33}, "thermal_conductivity": {"method": "Calculated by the harmonic theory of Allen and Feldman, in r²SCAN+rVV10 without spin, by our plane-wave PAW DFT code. That relaxed the cell's atoms again at its volume, to 0.003 eV/Å, and found its force constants by perturbation theory, at 300 eV and Γ. They were interpolated to 4×4×4 wavevectors, with the long-ranged forces of the Born charges. A mode's diffusivity sums its couplings to the others by the heat flux, and we gave that sum's delta function a Gaussian's standard deviation of 0.36 meV, which is four spacings of the lower half of the modes. The modes have Bose–Einstein statistics, and the structure is frozen at every temperature. Anharmonicity, the long free paths of sound waves, any electrons' heat and a film's interfaces are left out.", "known_error": "It usually reads low, and it failed its check on changes. For about 35 chalcogenide glasses and films at room temperature, it gave a median of about 0.75 of the measured value, and 0.6 to 1.15 for eight in ten. Most bulk selenides read about 0.7, as did Ge₂Sb₂Te₅, the best-measured film, while one laboratory's films and two Te-rich glasses mostly read high. It followed the changes among bulk Ge–Ga–Se glasses, but among like tellurides it did worse than assuming none. Other temperatures are unchecked, and many such glasses soften or crystallise below 600 K.", "at_300_k_w_per_m_k": 0.133, "along_x_y_and_z_at_300_k_w_per_m_k": [0.125, 0.125, 0.149], "by_temperature_w_per_m_k": {"100 K": 0.123, "150 K": 0.129, "200 K": 0.131, "250 K": 0.132, "300 K": 0.133, "400 K": 0.134, "500 K": 0.134, "600 K": 0.134}}, "dielectric_response": {"method": "Perturbation theory in r²SCAN+rVV10 by our DFT code, on one shifted k-point, with the ions' part from the harmonic modes at Γ. One soft mode can dominate that part in a cell.", "known_error": "These weren't checked against measurements, and defect levels in a quenched cell's gap can inflate them. In 99 chalcogenide cells the electronic constant was a median 6% above that of a method in VASP, and the static one 9%.", "electronic_dielectric_constant": 8.69, "static_dielectric_constant": 12.8, "mean_born_charges_e": {"Ge": 2.47, "P": 1.69, "Se": -0.54, "Te": 1.17}}, "run_times": ["r²SCAN+rVV10 relaxation, perturbation theory with a field and Allen–Feldman sums in our DFT code (102 atoms): 1,090 s on 16 vCPUs (AMD EPYC)."]}